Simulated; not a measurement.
{"formula": "SrNiP", "space_group": "P2_13", "property": "Bader charges", "method": {"name": "r²SCAN, with Bader's analysis of the density", "program": "our DFT code", "known_error": "In our tests on over 100 crystals, our DFT code's and VASP's mean charges of an element differed by 0.01 e in the median, and by about 0.3 e at most, in perchlorates, where our DFT code's match a calculation with all the electrons."}, "notes": ["A Bader charge is not an oxidation state: in a salt it's usually smaller, and in an alloy it also counts how the atoms share the space.", "Our own script averages the atoms' charges, and gives any maximum of the density on a bond between two like atoms of a non-metal or metalloid to those atoms.", "Electrons between the atoms, as in an electride, count as an atom's unless the density has a maximum there."], "caution": "The crystal's structure or ground state is in some doubt; see the notes after the results.", "values": {"mean_charges_e": {"Sr": 1.35, "Ni": -0.25, "P": -1.1}, "mean_basin_volumes_Å3": {"Sr": 18.5, "Ni": 16.6, "P": 23.3}}, "structure": {"cell": {"a": 6.161}, "sites": [["Sr", "4a", 0.1167, 0.1167, 0.1167], ["Ni", "4a", 0.4021, 0.4021, 0.4021], ["P", "4a", 0.8347, 0.8347, 0.8347]], "relaxed_in": "r²SCAN", "starting_structure": "a calculated one from the Alexandria database"}, "ground_state": {"method": "r²SCAN", "program": "our DFT code", "energy_above_hull_meV_per_atom": 53, "magnetic_order": "none"}, "notes_on_the_results": {"notes": ["The remaining notes are on the crystal's structure and ground state.", "The crystal lies 53 meV per atom above another structure of this formula, one built by analogy with a form of BaPdP, in space group Cmce."]}, "run_times": {"this_property": ["Our DFT code, r²SCAN single point with Bader charges (12 atoms, 432 k-points): 29 s on 4 vCPUs (AMD EPYC)."]}}